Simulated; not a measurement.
{"formula": "FrCu2IBr2", "space_group": "P2_1/m", "property": "relaxed structure and formation energy", "method": {"name": "r²SCAN+rVV10", "program": "dft", "known_error": "On compounds with a large volume per atom in our tests, it missed measured formation enthalpies by 0.06 eV per atom and volumes by 1.7% on average."}, "notes": ["The values with spin–orbit coupling rest on a further run, with no atom moved. All the others leave it out.", "The hull is built from a list of measured and predicted phases of these elements, in the same method. Most of those were relaxed by a learned potential and then loosely by DFT, which in a few left the potential's cell as it was.", "A label such as Br1 counts that element's sites, in the structure's order.", "Our list of phases has no other structure of this formula, so none was compared.", "Nearly all the compounds of Fr from which the hull is built are copies of like elements' compounds, so a missing competing phase is likelier than usual.", "r²SCAN binds monovalent Cu in halides too weakly against divalent Cu and the metal, by 0.3 to 0.5 eV for each Cu atom in our tests against measurement. So it makes the real CuCl, CuBr and CuI unstable, and halides with less Cu too stable.", "Francium has no stable isotope, so this crystal is radioactive.", "r²SCAN+rVV10 puts Cu's and Ag's filled d levels too high, so such a compound's gap is typically 1 to 2 eV too narrow, and can close."], "structure": {"cell": {"a": 7.82, "b": 6.038, "c": 8.124, "beta": 108.02}, "sites": [["Fr", "2e", 0.1486, 0.25, 0.3282], ["Cu", "4f", 0.3819, 0.5304, 0.8543], ["I", "2e", 0.654, 0.25, 0.8808], ["Br", "2e", 0.1333, 0.25, 0.7945], ["Br", "2e", 0.655, 0.25, 0.4072]], "relaxed_in": "r²SCAN+rVV10", "before_relaxation": {"source": "a guess, made by putting other elements into another crystal's structure, with its cell estimated from like compounds, by learned potentials and a fit to DFT's volumes", "space_group": "P2_1/m", "cell": {"a": 8.079, "b": 5.937, "c": 8.617, "beta": 109.46}, "sites": [["Fr", "2e", 0.1616, 0.25, 0.3508], ["Cu", "4f", 0.3798, 0.5012, 0.8593], ["I", "2e", 0.6642, 0.25, 0.8986], ["Br", "2e", 0.1159, 0.25, 0.7752], ["Br", "2e", 0.6481, 0.25, 0.3838]]}}, "values": {"formation_energy_eV_per_atom": -0.866, "energy_above_hull_meV_per_atom": 0, "band_gap_eV": 2.15, "gap_is_direct": true, "least_direct_gap_eV": 2.15, "density_g_per_cm3": 5.8, "volume_Å3_per_atom": 30.39, "magnetic_order": "none", "formation_energy_with_spin_orbit_eV_per_atom": -0.86, "band_gap_with_spin_orbit_eV": 2.11, "least_direct_gap_with_spin_orbit_eV": 2.11, "dimensions_of_bonding": 3, "is_polar": false, "nearest_neighbours_Å": {"Cu–Br": 2.44, "Cu–I": 2.62, "Fr–Br": 3.69}, "neighbours": {"Fr": "8 Br at 3.69 to 4.30 Å, 3 I (2 at 4.00 and 1 at 4.41 Å) and 6 Cu (2 at 4.17, 2 at 4.43 and 2 at 4.56 Å) [1 more I at 4.98 Å]", "Cu": "2 Br at 2.44 and 2.51 Å, 2 Cu at 2.54 and 2.65 Å and 2 I at 2.62 and 2.67 Å [CuBr₂I₂ tetrahedron, angles 98 to 123°]", "I": "4 Cu (2 at 2.62 and 2 at 2.67 Å) and 3 Fr (2 at 4.00 and 1 at 4.41 Å)", "Br1": "2 Cu at 2.51 Å (85° apart) and 4 Fr (2 at 3.69, 1 at 3.83 and 1 at 4.30 Å)", "Br2": "2 Cu at 2.44 Å (66° apart) and 4 Fr (2 at 3.75, 1 at 3.81 and 1 at 4.10 Å)"}, "lowest_mixture_of_other_formulas": [{"formula": "Fr3Cu2Br5", "space_group": "Pnma", "share_of_atoms": 0.476, "formation_energy_eV_per_atom": -1.348, "structure_is_by_analogy": true}, {"formula": "Cu4I5", "space_group": "I-4", "share_of_atoms": 0.3, "formation_energy_eV_per_atom": -0.215, "structure_is_from": "OQMD"}, {"formula": "FrCu2Br4", "space_group": "I4/m", "share_of_atoms": 0.167, "formation_energy_eV_per_atom": -0.89, "structure_is_by_analogy": true}, {"formula": "Cu", "share_of_atoms": 0.057}], "energy_above_that_mixture_meV_per_atom": -11}, "notes_on_the_results": {"notes": ["DFT reaches this structure both by itself and after a learned potential has taken the relaxation's first steps. No distortion of lower symmetry was looked for, except any that an order of spins or orbitals brings, so the crystal may be unstable against one.", "Through its 2 I and 2 Br, Cu shares edges with 3 Cu, and corners with 2 Cu (Cu–I–Cu 96°). That count leaves out Fr.", "The formation energy is relative to bcc Fr (a calculated form, as the solid has never been made), fcc Cu, solid I₂ and solid Br₂.", "The relaxed crystal is itself among the listed phases, one built by analogy with a form of CsCu₂IBr₂.", "No moments survive from a start with parallel spins.", "The band gap is direct, at Γ."]}, "run_times": {"relaxation_and_ground_state": ["The learned potential PET-MAD, first guess at the structure, which DFT may not use (12 atoms): 11 s on 4 vCPUs (AMD EPYC).", "r²SCAN+rVV10 single point, 3 runs (12 atoms, 24 k-points): from 45 s to 2.8 min (spin-polarised) on 4 vCPUs (Intel Xeon), summing to 5.0 min.", "r²SCAN+rVV10 single point (12 atoms, 96 k-points): 23 s on 16 vCPUs (Intel Xeon).", "r²SCAN+rVV10 relaxation, 3 runs (12 atoms): from 18 s (24 k-points, 2 steps) to 2.8 min (18 k-points, 10 steps) on 16 vCPUs (Intel Xeon), summing to 4.2 min.", "r²SCAN+rVV10 single point with band energies (12 atoms, 24 k-points, bands at 84 k-points): 23 s on 16 vCPUs (Intel Xeon).", "r²SCAN+rVV10 single point with band energies (12 atoms, 24 k-points, bands at 15 k-points): 46 s on 4 vCPUs (Intel Xeon).", "r²SCAN+rVV10+SOC single point with band energies (12 atoms, 24 k-points, bands at 12 k-points): 93 s on 16 vCPUs (Intel Xeon).", "Together these used 2.1 vCPU-hours."]}}